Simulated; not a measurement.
{"formula": "Ca2Nb2O7", "space_group": "P2_1", "property": "electric field gradients and quadrupole couplings", "method": {"name": "r²SCAN", "program": "dft", "known_error": "In our tests on 74 crystals, 83 quadrupole couplings of various elements lay typically 10% from the measured ones, and within 25% four times in five, though small ones can be far off."}, "notes": ["The gradients are for atoms at rest. Vzz is the tensor's principal value of largest size. A coupling is the size of eQVzz/h, for the isotope's tabulated quadrupole moment Q (Stone, IAEA, INDC(NDS)-0833, 2021). A site's number counts its element's sites in the structure's order.", "The remaining notes are on the crystal's structure and ground state.", "In a wide-gap oxide of Ti, V, Nb, Ta, Mo or W, the gap in r²SCAN is typically 0 to 15% below the measured edge of absorption, by our tests."], "caution": "Some of these results are doubtful; see the notes after them.", "values": {"sites": {"Ca1": {"Vzz_1e21_V_per_m2": 2.82, "asymmetry": 0.63, "isotope": "43Ca", "quadrupole_coupling_size_MHz": 2.78, "highest_NQR_line_MHz": 0.571}, "Ca2": {"Vzz_1e21_V_per_m2": 2.29, "asymmetry": 0.74, "isotope": "43Ca", "quadrupole_coupling_size_MHz": 2.26, "highest_NQR_line_MHz": 0.456}, "Ca3": {"Vzz_1e21_V_per_m2": 1.64, "asymmetry": 0.82, "isotope": "43Ca", "quadrupole_coupling_size_MHz": 1.62, "highest_NQR_line_MHz": 0.321}, "Ca4": {"Vzz_1e21_V_per_m2": -2.97, "asymmetry": 0.79, "isotope": "43Ca", "quadrupole_coupling_size_MHz": 2.93, "highest_NQR_line_MHz": 0.585}, "Nb1": {"Vzz_1e21_V_per_m2": -6.45, "asymmetry": 0.7, "Vzz_axis": "towards a neighbouring O", "isotope": "93Nb", "quadrupole_coupling_size_MHz": 49.9, "highest_NQR_line_MHz": 7.98}, "Nb2": {"Vzz_1e21_V_per_m2": 7.48, "asymmetry": 0.69, "Vzz_axis": "at 24° to its shortest bond (to O)", "isotope": "93Nb", "quadrupole_coupling_size_MHz": 57.9, "highest_NQR_line_MHz": 9.26}, "Nb3": {"Vzz_1e21_V_per_m2": 5.87, "asymmetry": 0.8, "Vzz_axis": "at 29° to its shortest bond (to O)", "isotope": "93Nb", "quadrupole_coupling_size_MHz": 45.4, "highest_NQR_line_MHz": 7.17}, "Nb4": {"Vzz_1e21_V_per_m2": -8.16, "asymmetry": 0.68, "Vzz_axis": "towards a neighbouring O", "isotope": "93Nb", "quadrupole_coupling_size_MHz": 63.2, "highest_NQR_line_MHz": 10.1}, "O1": {"Vzz_1e21_V_per_m2": 2.03, "asymmetry": 0.97, "isotope": "17O", "quadrupole_coupling_size_MHz": 1.26, "highest_NQR_line_MHz": 0.334}, "O2": {"Vzz_1e21_V_per_m2": 2.01, "asymmetry": 0.78, "isotope": "17O", "quadrupole_coupling_size_MHz": 1.24, "highest_NQR_line_MHz": 0.341}, "O3": {"Vzz_1e21_V_per_m2": -1.39, "asymmetry": 0.8, "isotope": "17O", "quadrupole_coupling_size_MHz": 0.86, "highest_NQR_line_MHz": 0.235}, "O4": {"Vzz_1e21_V_per_m2": 1.04, "asymmetry": 0.75, "isotope": "17O", "quadrupole_coupling_size_MHz": 0.647, "highest_NQR_line_MHz": 0.178}, "O5": {"Vzz_1e21_V_per_m2": -2.1, "asymmetry": 0.89, "isotope": "17O", "quadrupole_coupling_size_MHz": 1.3, "highest_NQR_line_MHz": 0.349}, "O6": {"Vzz_1e21_V_per_m2": 2.03, "asymmetry": 0.21, "isotope": "17O", "quadrupole_coupling_size_MHz": 1.26, "highest_NQR_line_MHz": 0.374}, "O7": {"Vzz_1e21_V_per_m2": 1.59, "asymmetry": 0.84, "isotope": "17O", "quadrupole_coupling_size_MHz": 0.981, "highest_NQR_line_MHz": 0.266}, "O8": {"Vzz_1e21_V_per_m2": 3.02, "asymmetry": 0.17, "isotope": "17O", "quadrupole_coupling_size_MHz": 1.87, "highest_NQR_line_MHz": 0.557}, "O9": {"Vzz_1e21_V_per_m2": 2.45, "asymmetry": 0.64, "isotope": "17O", "quadrupole_coupling_size_MHz": 1.51, "highest_NQR_line_MHz": 0.425}, "O10": {"Vzz_1e21_V_per_m2": 1.85, "asymmetry": 0.71, "isotope": "17O", "quadrupole_coupling_size_MHz": 1.15, "highest_NQR_line_MHz": 0.318}, "O11": {"Vzz_1e21_V_per_m2": 1.71, "asymmetry": 0.89, "isotope": "17O", "quadrupole_coupling_size_MHz": 1.06, "highest_NQR_line_MHz": 0.285}, "O12": {"Vzz_1e21_V_per_m2": -2.56, "asymmetry": 0.86, "isotope": "17O", "quadrupole_coupling_size_MHz": 1.58, "highest_NQR_line_MHz": 0.428}, "O13": {"Vzz_1e21_V_per_m2": 2.07, "asymmetry": 0.7, "isotope": "17O", "quadrupole_coupling_size_MHz": 1.28, "highest_NQR_line_MHz": 0.356}, "O14": {"Vzz_1e21_V_per_m2": 1.09, "asymmetry": 0.34, "isotope": "17O", "quadrupole_coupling_size_MHz": 0.672, "highest_NQR_line_MHz": 0.197}}}, "structure": {"cell": {"a": 7.677, "b": 5.484, "c": 13.432, "beta": 98.31}, "sites": [["Ca", "2a", 0.1398, 0, 0.0661], ["Ca", "2a", 0.2299, 0.4196, 0.4143], ["Ca", "2a", 0.2829, 0.9035, 0.6233], ["Ca", "2a", 0.3582, 0.4278, 0.8982], ["Nb", "2a", 0.0323, 0.4177, 0.616], ["Nb", "2a", 0.0784, 0.9368, 0.823], ["Nb", "2a", 0.4119, 0.4411, 0.1742], ["Nb", "2a", 0.474, 0.9172, 0.382], ["O", "2a", 0.0163, 0.0981, 0.6807], ["O", "2a", 0.05, 0.6867, 0.52], ["O", "2a", 0.0731, 0.206, 0.9047], ["O", "2a", 0.1171, 0.6111, 0.7244], ["O", "2a", 0.1358, 0.716, 0.9269], ["O", "2a", 0.1729, 0.3327, 0.1942], ["O", "2a", 0.2225, 0.9837, 0.3899], ["O", "2a", 0.2716, 0.3152, 0.5873], ["O", "2a", 0.3269, 0.0068, 0.8022], ["O", "2a", 0.3664, 0.7328, 0.1148], ["O", "2a", 0.4128, 0.2373, 0.0618], ["O", "2a", 0.4276, 0.5948, 0.3215], ["O", "2a", 0.4608, 0.685, 0.5213], ["O", "2a", 0.4963, 0.6081, 0.7274]], "relaxed_in": "r²SCAN", "starting_structure": "a calculated one from the Materials Project"}, "ground_state": {"method": "r²SCAN", "program": "dft", "energy_above_hull_meV_per_atom": 0, "magnetic_order": "none"}, "notes_on_the_results": {"notes": ["By Löwdin's projections, Nb1's d orbitals hold 3.06 electrons, and dxy + dx²−y² − (dxz + dyz)/2 − dz² is −0.03, with z along the axis of Vzz; Nb2's d orbitals hold 3.08 electrons, and dxy + dx²−y² − (dxz + dyz)/2 − dz² is 0.00, with z along the axis of Vzz; Nb4's d orbitals hold 3.06 electrons, and dxy + dx²−y² − (dxz + dyz)/2 − dz² is −0.03, with z along the axis of Vzz. These counts move charge from anions to cations, so they compare only between sites with like neighbours, and to about 0.03 electron. A positive imbalance makes Vzz more positive, but uneven p orbitals, which aren't counted, often outweigh it.", "Where the asymmetry is near 1, Vzz's sign and axis say little."]}, "run_times": {"this_property": ["r²SCAN single point with electric field gradients (44 atoms, 80 k-points): 28 s on 16 vCPUs (AMD EPYC).", "r²SCAN single point (44 atoms, 80 k-points): 46 s on 16 vCPUs (AMD EPYC).", "Together these used 20 vCPU-minutes."]}}